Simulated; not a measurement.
{"material": "amorphous SiO₂/largely crystalline HfO₂ with an oxide layer of 75% Na and 25% Ta", "family": "dipole layers between amorphous silica and largely crystalline hafnia", "design": {"dopant": "Na", "codopant": "Ta", "share": 25}, "added_cations_1e14_per_cm2": {"Na": 5.44, "Ta": 1.81}, "method": "Learned potentials made this structure. NEP89 quenched the two films, and PET-MAD relaxed them, and then, with every mass set to 25 u, melted the middle of the stack at 5000 K, held it at 3200 K for 4.5 ps, cooled it to 1400 K in 9 ps and then to 100 K, and relaxed it. r²SCAN at 500 eV (PAW, Γ point, dipole correction) then relaxed it for up to 12 steps, towards 0.12 eV/Å. Atoms tagged 0 stayed where the potentials put them, and those tagged 2 moved as one body. The undoped stacks' and crystalline oxides' values were calculated beforehand in the DFT code, with the same PAW files. A threshold shift is the vacuum step of a blank, which is the same stack with a layer of HfO₂, less this stack's.", "check_against_measurements": "This method missed its check: for six elements, differences between mean shifts were 0.32 V off, where 0.25 was allowed and predicting no change gives 0.44. That supports a large change's direction, and not its size. The other quantities are unchecked. No measured shift was compared for Na.", "limits": "There is no silicon channel, gate metal or fixed charge, and the layer was put at the interface by hand. The potentials have no explicit long-range electrostatics. PET-MAD's energies favour large dipoles more than r²SCAN's do, so it probably exaggerates differences between layers. The slab's free faces can set its gap. The melt's height is fixed by an assumed volume for each oxide, which the added thickness mostly repeats.", "note": "This is one small glass. Its step scatters from glass to glass by 0.6 to 1.2 V, depending on the layer, so only the mean of many is a prediction. A state's shares are as the DFT code divides it among the atoms, and another division would give other shares.", "zero_of_the_shifts": "The blank only adds HfO₂ to HfO₂, which should shift nothing, yet its vacuum step lies 0.26 ± 0.05 V from that of the stack with no layer, for an unknown cause. So the zero of these shifts is unsure by about that much, and those from the blank were mostly more negative than the measured ones.", "threshold_shift_of_all_cells_V": {"mean": -1.334, "standard_error": 0.088, "cells": 127, "mean_from_the_stack_with_no_layer": -1.066}, "r2SCAN": {"vacuum_step_hafnia_less_silica_eV": -1.053, "slab_gap_eV": 4.251, "highest_filled_state_shares": {"O": 0.95, "Si": 0.0, "Hf": 0.05, "Na": 0.0, "Ta": 0.0}, "lowest_empty_state_shares": {"O": 0.39, "Si": 0.0, "Hf": 0.61, "Na": 0.0, "Ta": 0.0}, "threshold_shift_V": -0.591, "largest_force_left_eV_per_angstrom": 0.088, "dopants": {"Na": {"effective_coordination_number": 3.8, "oxygen_bond_angstrom": 2.355, "share_of_its_oxygens_on_Si": 0.6, "share_of_its_oxygens_on_Hf": 0.55}, "Ta": {"effective_coordination_number": 4.34, "oxygen_bond_angstrom": 1.897, "share_of_its_oxygens_on_Si": 0.1, "share_of_its_oxygens_on_Hf": 0.7}}, "Si_O_Si_bridges": 43, "oxygens_on_one_Si": 10, "O_O_bonds": 0}, "structure_from_the_learned_potentials": {"cell_angstrom": [10.5, 10.5, 29.0], "elements": "O O O O O O Si Si Si O O O Si O Si Si Si Si O O O O O Si O O O Si O O Si O O O Si O O O Si O O Si O O O O O Si Si O Si O O O O O Si O O Si O Si O Si Si Si O O Si O O O O Hf Hf O Hf Hf O O Hf O O O Hf O O O O O O O Hf O Hf O O O O O Hf Hf O O O Hf Hf Hf O Hf O Hf O O O Hf O Hf O O O O O Hf O O O O O Hf O O Hf O Hf O O O Hf O O Hf Hf O O Na O O O Na O O Na O Na Ta Ta Na Na O", "tags": "1100110000001101000110000111010110110110110000010000101110000101010101111222211212222121212221212122212221121111211212122121111222121111111122121111111111111111", "positions_angstrom": [[0.745, 2.636, 15.387], [2.932, 5.092, 10.841], [2.245, 6.961, 6.271], [9.739, 0.756, 5.485], [1.069, 1.579, 11.535], [7.82, 10.031, 9.584], [4.377, 3.445, 7.053], [8.325, 4.834, 6.833], [2.793, 5.748, 7.2], [3.972, 4.904, 6.42], [1.731, 2.239, 9.123], [9.006, 8.667, 5.812], [5.869, 0.882, 12.313], [4.529, 1.156, 13.072], [6.05, 4.673, 9.061], [9.248, 10.378, 10.316], [5.438, 9.182, 6.889], [8.047, 7.608, 6.61], [8.058, 1.578, 7.256], [0.121, 3.788, 10.274], [3.653, 7.535, 11.134], [2.16, 9.079, 8.022], [0.265, 2.458, 7.061], [9.608, 6.411, 8.844], [4.755, 3.789, 8.613], [6.994, 4.074, 10.237], [2.051, 3.586, 13.036], [1.842, 9.488, 14.591], [3.973, 8.956, 6.214], [8.818, 4.048, 12.097], [6.451, 1.424, 7.133], [6.862, 2.087, 11.812], [8.728, 9.218, 14.316], [10.213, 9.863, 7.692], [9.945, 4.852, 11.25], [9.644, 1.388, 9.86], [1.187, 9.284, 5.614], [5.392, 5.952, 9.843], [8.52, 0.014, 13.368], [9.506, 5.06, 7.946], [9.318, 6.087, 10.4], [2.193, 5.003, 12.327], [5.422, 9.258, 8.532], [1.712, 4.614, 7.671], [3.032, 2.526, 6.939], [6.487, 8.022, 6.483], [5.645, 2.652, 6.421], [3.801, 6.281, 10.08], [9.346, 2.083, 6.395], [3.34, 6.514, 8.512], [2.411, 8.58, 6.486], [6.914, 4.845, 7.68], [5.093, 7.781, 13.451], [8.411, 7.38, 8.218], [0.126, 9.468, 10.075], [0.631, 8.544, 15.078], [0.518, 2.212, 10.205], [0.404, 7.352, 8.615], [8.251, 6.157, 5.896], [1.647, 2.975, 7.694], [6.047, 0.08, 6.33], [3.689, 7.522, 12.83], [5.942, 1.275, 8.666], [7.242, 3.64, 11.778], [10.173, 9.781, 6.071], [6.213, 10.362, 9.466], [8.738, 3.546, 5.911], [5.563, 10.479, 10.943], [0.667, 8.96, 8.636], [9.248, 1.426, 13.64], [2.932, 6.116, 13.246], [6.878, 0.029, 13.29], [2.21, 3.762, 19.761], [2.214, 4.401, 21.983], [9.211, 4.395, 21.989], [0.462, 0.26, 21.691], [0.467, 6.984, 23.084], [7.592, 8.387, 19.27], [5.764, 9.44, 19.887], [7.465, 5.51, 21.704], [2.246, 10.324, 17.84], [7.465, 0.261, 21.698], [5.716, 5.841, 23.515], [0.446, 2.981, 21.5], [3.963, 1.732, 23.084], [0.011, 4.047, 17.666], [2.212, 0.592, 23.501], [2.24, 9.102, 19.684], [5.71, 3.029, 23.469], [9.342, 0.482, 16.302], [2.222, 8.284, 23.447], [3.981, 8.234, 21.496], [0.458, 1.733, 23.083], [5.982, 5.494, 15.927], [3.972, 6.986, 23.084], [0.687, 6.506, 18.472], [9.218, 8.282, 23.461], [9.278, 4.241, 19.934], [2.218, 5.845, 23.507], [2.205, 3.031, 23.45], [5.717, 9.646, 21.98], [9.503, 9.069, 16.238], [9.214, 0.586, 23.509], [3.966, 0.261, 21.689], [5.722, 8.283, 23.459], [7.51, 3.144, 19.373], [4.044, 2.876, 19.318], [5.716, 4.396, 21.992], [3.694, 1.017, 18.719], [0.677, 2.061, 13.505], [6.061, 1.786, 19.012], [5.463, 5.372, 17.91], [5.708, 0.586, 23.507], [0.519, 9.24, 17.684], [9.042, 6.942, 19.84], [7.461, 1.732, 23.091], [5.357, 0.877, 16.316], [9.213, 9.646, 21.982], [4.201, 9.242, 17.792], [9.22, 5.839, 23.513], [3.971, 2.982, 21.503], [8.714, 7.539, 17.403], [3.969, 5.508, 21.699], [9.664, 2.386, 16.506], [7.173, 9.689, 17.719], [3.758, 6.416, 18.324], [5.62, 4.228, 19.827], [9.204, 3.03, 23.467], [7.459, 2.979, 21.506], [2.215, 9.65, 21.976], [9.234, 9.497, 19.877], [0.463, 5.507, 21.698], [4.229, 8.01, 19.353], [2.66, 10.056, 15.867], [0.378, 2.907, 19.302], [1.108, 1.474, 18.156], [1.442, 0.322, 13.777], [6.079, 7.02, 19.033], [0.287, 8.185, 19.406], [8.981, 2.106, 18.538], [0.461, 8.232, 21.498], [7.469, 6.986, 23.091], [9.345, 5.726, 18.314], [7.471, 8.231, 21.501], [8.307, 3.567, 15.523], [7.161, 7.929, 13.113], [9.004, 10.032, 11.874], [0.593, 5.537, 12.177], [2.674, 8.71, 13.39], [2.137, 5.09, 17.501], [7.497, 4.663, 18.047], [4.198, 3.815, 17.607], [2.886, 0.191, 11.817], [8.347, 6.274, 14.291], [10.22, 7.397, 13.379], [5.579, 0.201, 17.951], [7.276, 4.904, 14.728], [3.874, 2.137, 15.032], [5.028, 9.733, 14.744], [6.488, 4.35, 13.044]]}, "structure_after_r2SCAN": {"cell_angstrom": [10.5, 10.5, 29.0], "elements": "O O O O O O Si Si Si O O O Si O Si Si Si Si O O O O O Si O O O Si O O Si O O O Si O O O Si O O Si O O O O O Si Si O Si O O O O O Si O O Si O Si O Si Si Si O O Si O O O O Hf Hf O Hf Hf O O Hf O O O Hf O O O O O O O Hf O Hf O O O O O Hf Hf O O O Hf Hf Hf O Hf O Hf O O O Hf O Hf O O O O O Hf O O O O O Hf O O Hf O Hf O O O Hf O O Hf Hf O O Na O O O Na O O Na O Na Ta Ta Na Na O", "tags": "1100110000001101000110000111010110110110110000010000101110000101010101111222211212222121212221212122212221121111211212122121111222121111111122121111111111111111", "positions_angstrom": [[0.978, 3.008, 15.21], [2.982, 5.163, 10.78], [2.245, 6.961, 6.271], [9.739, 0.756, 5.485], [1.182, 1.484, 11.512], [7.86, 10.029, 9.567], [4.377, 3.445, 7.053], [8.325, 4.834, 6.833], [2.793, 5.748, 7.2], [3.972, 4.904, 6.42], [1.731, 2.239, 9.123], [9.006, 8.667, 5.812], [6.04, 0.863, 12.326], [4.713, 1.19, 13.072], [6.05, 4.673, 9.061], [9.277, 10.364, 10.338], [5.438, 9.182, 6.889], [8.047, 7.608, 6.61], [8.058, 1.578, 7.256], [0.171, 3.761, 10.365], [3.766, 7.599, 11.083], [2.16, 9.079, 8.022], [0.265, 2.458, 7.061], [9.608, 6.411, 8.844], [4.755, 3.789, 8.613], [6.996, 4.053, 10.215], [2.208, 3.599, 12.85], [2.261, 9.605, 14.596], [3.973, 8.956, 6.214], [8.826, 4.102, 12.104], [6.451, 1.424, 7.133], [7.022, 2.053, 11.775], [9.001, 9.406, 14.479], [10.213, 9.863, 7.692], [9.996, 4.877, 11.291], [9.67, 1.385, 9.916], [1.187, 9.284, 5.614], [5.441, 5.987, 9.799], [8.708, 0.053, 13.386], [9.506, 5.06, 7.946], [9.359, 6.078, 10.397], [2.277, 5.063, 12.264], [5.422, 9.258, 8.532], [1.712, 4.614, 7.671], [3.032, 2.526, 6.939], [6.487, 8.022, 6.483], [5.645, 2.652, 6.421], [3.86, 6.335, 10.048], [9.346, 2.083, 6.395], [3.34, 6.514, 8.512], [2.411, 8.58, 6.486], [6.914, 4.845, 7.68], [5.338, 7.664, 13.327], [8.411, 7.38, 8.218], [0.152, 9.468, 10.071], [0.988, 8.769, 15.101], [0.563, 2.186, 10.247], [0.404, 7.352, 8.615], [8.251, 6.157, 5.896], [1.647, 2.975, 7.694], [6.047, 0.08, 6.33], [3.88, 7.541, 12.768], [5.942, 1.275, 8.666], [7.278, 3.633, 11.751], [10.173, 9.781, 6.071], [6.248, 10.357, 9.459], [8.738, 3.546, 5.911], [5.677, 10.444, 10.969], [0.667, 8.96, 8.636], [9.482, 1.453, 13.49], [3.014, 6.188, 13.18], [7.057, 0.024, 13.308], [2.98, 3.886, 19.673], [2.983, 4.47, 21.883], [9.98, 4.463, 21.889], [1.232, 0.328, 21.592], [1.237, 7.053, 22.984], [8.355, 8.436, 19.198], [6.54, 9.52, 19.758], [8.234, 5.579, 21.604], [2.98, 10.371, 17.792], [8.234, 0.33, 21.598], [6.486, 5.909, 23.416], [1.216, 3.05, 21.4], [4.733, 1.8, 22.984], [0.713, 4.152, 17.566], [2.982, 0.66, 23.401], [3.012, 9.147, 19.563], [6.48, 3.098, 23.369], [9.979, 0.863, 16.192], [2.992, 8.353, 23.348], [4.75, 8.302, 21.396], [1.228, 1.801, 22.983], [6.522, 5.74, 15.866], [4.741, 7.055, 22.984], [1.41, 6.638, 18.304], [9.987, 8.35, 23.361], [10.016, 4.353, 19.842], [2.987, 5.913, 23.407], [2.975, 3.1, 23.35], [6.487, 9.715, 21.88], [9.925, 9.44, 16.325], [9.983, 0.655, 23.409], [4.736, 0.33, 21.59], [6.491, 8.351, 23.359], [8.267, 3.217, 19.305], [4.77, 2.93, 19.216], [6.486, 4.464, 21.892], [4.529, 1.044, 18.605], [0.921, 2.095, 13.466], [6.854, 1.862, 18.841], [6.194, 5.437, 17.835], [6.478, 0.655, 23.407], [1.148, 9.471, 17.66], [9.821, 7.022, 19.797], [8.231, 1.801, 22.991], [6.107, 0.875, 16.181], [9.982, 9.714, 21.882], [4.979, 9.277, 17.657], [9.99, 5.908, 23.413], [4.741, 3.051, 21.403], [9.401, 7.645, 17.402], [4.738, 5.577, 21.599], [9.997, 2.799, 16.401], [8.025, 9.797, 17.598], [4.508, 6.478, 18.267], [6.372, 4.276, 19.723], [9.974, 3.098, 23.367], [8.229, 3.048, 21.406], [2.985, 9.719, 21.876], [9.963, 9.579, 19.795], [1.233, 5.576, 21.598], [5.005, 8.081, 19.253], [3.256, 10.051, 15.802], [1.136, 2.996, 19.185], [2.036, 1.571, 18.223], [1.878, 0.502, 13.891], [6.84, 7.065, 18.966], [1.027, 8.288, 19.294], [9.754, 2.202, 18.489], [1.231, 8.3, 21.398], [8.239, 7.055, 22.991], [10.08, 5.84, 18.245], [8.24, 8.299, 21.401], [8.655, 3.834, 15.234], [7.356, 8.056, 12.617], [9.049, 9.935, 11.884], [0.665, 5.572, 12.181], [2.972, 8.8, 13.343], [2.873, 5.211, 17.406], [8.275, 4.652, 17.875], [4.94, 3.862, 17.51], [3.108, 0.252, 11.781], [8.532, 6.448, 13.8], [10.534, 7.46, 13.533], [6.347, 0.264, 17.835], [7.55, 5.102, 14.452], [4.477, 2.084, 15.083], [5.45, 9.502, 14.853], [6.489, 4.348, 12.986]]}, "run_times": ["melt and quench of 2 cells with the learned potential PET-MAD, 64 runs (160 atoms): 1,994 to 6,026 s each on 4 vCPUs (AMD EPYC, Intel Xeon).", "r²SCAN relaxation, 127 runs (160 atoms): 106 to 1,113 s each on 16 vCPUs (AMD EPYC, Intel Xeon).", "HSE06 single point, 4 runs (160 atoms): 590 to 739 s each on 16 vCPUs (AMD EPYC, Intel Xeon)."]}